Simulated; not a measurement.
{"formula": "Sc4Ir7Ge6", "space_group": "Im-3m", "property": "electric field gradients and quadrupole couplings", "method": {"name": "r²SCAN", "program": "dft", "known_error": "These runs use's own PAW data, which differ from the ground state's."}, "notes": ["The gradients are for atoms at rest. Vzz is the tensor's principal value of largest size. A coupling is the size of eQVzz/h, for the isotope's tabulated quadrupole moment Q (Stone, IAEA, INDC(NDS)-0833, 2021). A site's number counts its element's sites in the structure's order.", "Spin–orbit coupling is left out, which can move the gradients at and beside Ir. In our tests it moved some heavy elements' by next to nothing, and Bi's in Bi₂Se₃ by over half."], "caution": "Some of these results are doubtful; see the notes after them.", "structure": {"cell": {"a": 8.147}, "sites": [["Sc", "8c", 0.25, 0.25, 0.25], ["Ir", "2a", 0, 0, 0], ["Ir", "12d", 0.25, 0, 0.5], ["Ge", "12e", 0.3131, 0, 0]], "relaxed_in": "r²SCAN", "starting_structure": "a calculated one from the Materials Project"}, "values": {"sites": {"Sc": {"Vzz_1e21_V_per_m2": 7.6, "asymmetry": 0.0, "isotope": "45Sc", "quadrupole_coupling_size_MHz": 40.5, "highest_NQR_line_MHz": 8.67}, "Ir1": {"Vzz_1e21_V_per_m2": 0.0}, "Ir2": {"Vzz_1e21_V_per_m2": 4.62, "asymmetry": 0.0, "Vzz_axis": "along ⟨100⟩", "isotope": "191Ir", "quadrupole_coupling_size_MHz": 91.2, "highest_NQR_line_MHz": 45.6}, "Ge": {"Vzz_1e21_V_per_m2": -1.62, "asymmetry": 0.0, "isotope": "73Ge", "quadrupole_coupling_size_MHz": 7.67, "highest_NQR_line_MHz": 1.28}}}, "ground_state": {"method": "r²SCAN", "program": "dft", "energy_above_hull_meV_per_atom": 0, "magnetic_order": "none"}, "notes_on_the_results": {"notes": ["By Löwdin's projections in the DFT code, Ir2's d orbitals hold 8.07 electrons, and dxy + dx²−y² − (dxz + dyz)/2 − dz² is +0.16, with z along the axis of Vzz. These counts move charge from anions to cations, so they compare only between sites with like neighbours, and to about 0.03 electron. A positive imbalance makes Vzz more positive, but uneven p orbitals, which aren't counted, often outweigh it.", "The gradient at Ir2 is less sure than the known error says.", "At Sc and Ge, a coarser mesh of k-points may change the gradient by up to a quarter, or by 0.04 × 10²¹ V/m² where it is small."]}, "run_times": {"this_property": ["r²SCAN single point with electric field gradients (17 atoms, 9×9×9 k-mesh): 44 s on 4 vCPUs (Intel Xeon).", "r²SCAN single point with electric field gradients on a coarser k-mesh as a check (17 atoms, 7×7×7 k-mesh): 68 s on 4 vCPUs (Intel Xeon).", "r²SCAN single point (17 atoms, 7×7×7 k-mesh): 16 s on 4 vCPUs (AMD EPYC).", "Together these used 8.5 vCPU-minutes."]}}